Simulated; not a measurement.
{"formula": "KIn5Se8", "space_group": "C2/m", "property": "Bader charges", "method": {"name": "r²SCAN+rVV10, with Bader's analysis of the density", "program": "our DFT code", "known_error": "In our tests on over 100 crystals, our DFT code's and VASP's mean charges of an element differed by 0.01 e in the median, and by about 0.3 e at most, in perchlorates, where our DFT code's match a calculation with all the electrons."}, "notes": ["Sites are numbered by element in the order of the structure's list, and are given only where an element's atoms differ by 0.05 e or more.", "A Bader charge is not an oxidation state: in a salt it's usually smaller, and in an alloy it also counts how the atoms share the space.", "Our own script averages the atoms' charges, and gives any maximum of the density on a bond between two like atoms of a non-metal or metalloid to those atoms.", "The remaining notes are on the crystal's structure and ground state.", "The gap in r²SCAN+rVV10 is typically 20 to 30% too narrow, by our tests."], "structure": {"cell": {"a": 19.855, "b": 4.017, "c": 9.7, "beta": 101.99}, "sites": [["K", "2a", 0, 0, 0], ["In", "2d", 0, 0.5, 0.5], ["In", "4i", 0.1389, 0, 0.3934], ["In", "4i", 0.2187, 0, 0.8392], ["Se", "4i", 0.0874, 0, 0.6206], ["Se", "4i", 0.2597, 0, 0.3447], ["Se", "4i", 0.3384, 0, 0.0294], ["Se", "4i", 0.4372, 0, 0.7301]], "relaxed_in": "r²SCAN+rVV10", "starting_structure": "a calculated one, made by putting other elements into a structure from the Materials Project or the Crystallography Open Database and relaxing it with the learned potential PET-OMat"}, "values": {"mean_charges_e": {"K": 0.84, "In": 1.21, "Se": -0.86}, "charges_of_unlike_sites_e": {"In1": 1.24, "In2": 1.16, "In3": 1.23, "Se1": -0.83, "Se2": -0.81, "Se3": -0.88, "Se4": -0.93}, "mean_basin_volumes_Å3": {"K": 23.5, "In": 17.9, "Se": 33.2}}, "ground_state": {"method": "r²SCAN+rVV10", "program": "our DFT code", "energy_above_hull_meV_per_atom": 0, "magnetic_order": "none"}, "run_times": {"this_property": ["Our DFT code, r²SCAN+rVV10 single point with Bader charges (14 atoms, 108 k-points): 28 s on 16 vCPUs (Intel Xeon)."]}}